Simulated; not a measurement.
{"formula": "Nb2FeRuSb2", "space_group": "Pm", "property": "Bader charges", "method": {"name": "r²SCAN, with Bader's analysis of the density", "program": "our DFT code", "known_error": "In our tests on over 100 crystals, our DFT code's and VASP's mean charges of an element differed by 0.01 e in the median, and by about 0.3 e at most, in perchlorates, where our DFT code's match a calculation with all the electrons."}, "notes": ["Sites are numbered by element in the order of the structure's list, and are given only where an element's atoms differ by 0.05 e or more.", "A Bader charge is not an oxidation state: in a salt it's usually smaller, and in an alloy it also counts how the atoms share the space.", "Our own script averages the atoms' charges, and gives any maximum of the density on a bond between two like atoms of a non-metal or metalloid to those atoms.", "The values leave out spin–orbit coupling.", "The remaining notes are on the crystal's structure and ground state.", "r²SCAN puts the magnetic metals Cr, Fe and Co too low in energy beside many of their compounds, so one that has been made can seem unstable, most of all where that element is among its competing phases."], "caution": "The crystal's structure or ground state is in some doubt; see the notes after the results.", "values": {"mean_charges_e": {"Nb": 1.17, "Fe": -0.67, "Ru": -1.11, "Sb": -0.28}, "charges_of_unlike_sites_e": {"Nb1": 1.08, "Nb2": 1.17, "Nb3": 1.2, "Nb4": 1.21, "Nb5": 1.16, "Nb6": 1.22, "Nb7": 1.12, "Nb8": 1.16, "Sb1": -0.21, "Sb2": -0.37, "Sb3": -0.27, "Sb4": -0.28, "Sb5": -0.34, "Sb6": -0.28, "Sb7": -0.13, "Sb8": -0.36}, "mean_basin_volumes_Å3": {"Nb": 15.4, "Fe": 14.4, "Ru": 19.7, "Sb": 22.9}}, "structure": {"cell": {"a": 7.414, "b": 4.271, "c": 14.187, "beta": 99.87}, "sites": [["Nb", "1a", 0, 0, 0], ["Nb", "1a", 0.2429, 0, 0.7509], ["Nb", "1a", 0.4916, 0, 0.5025], ["Nb", "1a", 0.7459, 0, 0.2431], ["Nb", "1b", 0.0042, 0.5, 0.5035], ["Nb", "1b", 0.2452, 0.5, 0.2435], ["Nb", "1b", 0.4999, 0.5, 0.0033], ["Nb", "1b", 0.757, 0.5, 0.7548], ["Fe", "1a", 0.1857, 0, 0.5649], ["Fe", "1a", 0.6863, 0, 0.0624], ["Fe", "1a", 0.9395, 0, 0.8155], ["Fe", "1b", 0.1859, 0.5, 0.061], ["Ru", "1a", 0.4324, 0, 0.3092], ["Ru", "1b", 0.4364, 0.5, 0.8149], ["Ru", "1b", 0.6864, 0.5, 0.5661], ["Ru", "1b", 0.9355, 0.5, 0.3096], ["Sb", "1a", 0.1233, 0, 0.3799], ["Sb", "1a", 0.3708, 0, 0.1189], ["Sb", "1a", 0.6331, 0, 0.879], ["Sb", "1a", 0.8816, 0, 0.6299], ["Sb", "1b", 0.1191, 0.5, 0.878], ["Sb", "1b", 0.3658, 0.5, 0.6254], ["Sb", "1b", 0.6234, 0.5, 0.3759], ["Sb", "1b", 0.8724, 0.5, 0.1187]], "relaxed_in": "r²SCAN", "starting_structure": "a calculated one from the Open Quantum Materials Database"}, "ground_state": {"method": "r²SCAN", "program": "our DFT code", "energy_above_hull_meV_per_atom": 15, "magnetic_order": "none"}, "notes_on_the_results": {"notes": ["The remaining notes are on the crystal's structure and ground state.", "Without spin–orbit coupling, a narrow gap in r²SCAN of a compound of Sb, Te, Hg or Tl can be too wide as well as too narrow."]}, "run_times": {"this_property": ["Our DFT code, r²SCAN single point with Bader charges (24 atoms, 100 k-points): 1.9 min on 16 vCPUs (AMD EPYC)."]}}